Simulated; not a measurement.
{"formula": "RbInMo2O8", "space_group": "Pnma", "property": "electric field gradients and quadrupole couplings", "method": {"name": "r²SCAN", "program": "dft", "known_error": "In our tests on 74 crystals, 83 quadrupole couplings of various elements lay typically 10% from the measured ones, and within 25% four times in five, though small ones can be far off."}, "notes": ["The gradients are for atoms at rest. Vzz is the tensor's principal value of largest size. A coupling is the size of eQVzz/h, for the isotope's tabulated quadrupole moment Q (Stone, IAEA, INDC(NDS)-0833, 2021). A site's number counts its element's sites in the structure's order.", "Spin–orbit coupling is left out, which can move the gradients at and beside In. In our tests it moved some heavy elements' by next to nothing, and Bi's in Bi₂Se₃ by over half.", "The remaining notes are on the crystal's structure and ground state.", "In a wide-gap oxide of Ti, V, Nb, Ta, Mo or W, the gap in r²SCAN is typically 0 to 15% below the measured edge of absorption, by our tests."], "caution": "Some of these results are doubtful; see the notes after them.", "structure": {"cell": {"a": 15.217, "b": 5.863, "c": 8.978}, "sites": [["Rb", "4c", 0.1236, 0.25, 0.0486], ["In", "4c", 0.3871, 0.25, 0.1889], ["Mo", "4c", 0.2163, 0.25, 0.4927], ["Mo", "4c", 0.4663, 0.25, 0.7871], ["O", "4c", 0.1348, 0.25, 0.3615], ["O", "4c", 0.3195, 0.25, 0.3968], ["O", "4c", 0.3651, 0.25, 0.7022], ["O", "4c", 0.4568, 0.25, 0.9828], ["O", "8d", 0.0266, 0.0068, 0.7788], ["O", "8d", 0.2028, 0.502, 0.602]], "relaxed_in": "r²SCAN", "starting_structure": "a measured one from the Crystallography Open Database"}, "values": {"sites": {"Rb": {"Vzz_1e21_V_per_m2": -2.12, "asymmetry": 0.12, "isotope": "87Rb", "quadrupole_coupling_size_MHz": 6.83, "highest_NQR_line_MHz": 3.42}, "In": {"Vzz_1e21_V_per_m2": -1.3, "asymmetry": 0.9, "Vzz_axis": "at 34° to its shortest bond (to O)", "isotope": "115In", "quadrupole_coupling_size_MHz": 24.3, "highest_NQR_line_MHz": 3.77}, "Mo1": {"Vzz_1e21_V_per_m2": 4.94, "asymmetry": 0.25, "isotope": "95Mo", "quadrupole_coupling_size_MHz": 2.63, "highest_NQR_line_MHz": 0.778}, "Mo2": {"Vzz_1e21_V_per_m2": 3.52, "asymmetry": 0.79, "isotope": "95Mo", "quadrupole_coupling_size_MHz": 1.87, "highest_NQR_line_MHz": 0.513}, "O1": {"Vzz_1e21_V_per_m2": 0.25, "asymmetry": 0.89, "isotope": "17O", "quadrupole_coupling_size_MHz": 0.153, "highest_NQR_line_MHz": 0.041}, "O2": {"Vzz_1e21_V_per_m2": 4.97, "asymmetry": 0.4, "isotope": "17O", "quadrupole_coupling_size_MHz": 3.08, "highest_NQR_line_MHz": 0.895}, "O3": {"Vzz_1e21_V_per_m2": 1.0, "asymmetry": 0.91, "isotope": "17O", "quadrupole_coupling_size_MHz": 0.62, "highest_NQR_line_MHz": 0.167}, "O4": {"Vzz_1e21_V_per_m2": 4.31, "asymmetry": 0.48, "isotope": "17O", "quadrupole_coupling_size_MHz": 2.67, "highest_NQR_line_MHz": 0.767}, "O5": {"Vzz_1e21_V_per_m2": 4.62, "asymmetry": 0.34, "isotope": "17O", "quadrupole_coupling_size_MHz": 2.86, "highest_NQR_line_MHz": 0.839}, "O6": {"Vzz_1e21_V_per_m2": 4.72, "asymmetry": 0.46, "isotope": "17O", "quadrupole_coupling_size_MHz": 2.92, "highest_NQR_line_MHz": 0.844}}}, "ground_state": {"method": "r²SCAN", "program": "dft", "energy_above_hull_meV_per_atom": 0, "magnetic_order": "none"}, "notes_on_the_results": {"notes": ["By Löwdin's projections, In's p orbital along the axis of Vzz holds 0.39 electrons, and the two across it 0.39 each on average. These counts move charge from anions to cations, so they compare only between sites with like neighbours, and to about 0.03 electron. In our tests an imbalance of under 0.2 electron followed the gradient poorly.", "Where the asymmetry is near 1, Vzz's sign and axis say little."]}, "run_times": {"this_property": ["r²SCAN single point with electric field gradients (48 atoms, 60 k-points): 31 s on 16 vCPUs (AMD EPYC).", "r²SCAN single point (48 atoms, 60 k-points): 49 s on 16 vCPUs (AMD EPYC).", "Together these used 21 vCPU-minutes."]}}